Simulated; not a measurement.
{"title": "Br* + H* → HBr(g), at two neighbouring top atoms (Ge–Br and Ge–H) on otherwise H-covered Ge(111)", "sort": "recombinative desorption", "process": "epitaxy on Ge from the vapour, or its doping, pretreatment or contamination", "equation": "Br* + H* → HBr(g)", "surface": "H-covered Ge(111): unreconstructed. Each dangling bond bears H, except at the reacting site. The site is two neighbouring top atoms (Ge and Ge), of which the first bears Br and the second H. In the equation, * marks a group on the surface.", "series": [{"series": "recombinative desorption, as the reaction changes (crystal: Ge; face: (111); cover of the other sites: H; site: two neighbouring top atoms)", "what_changes": "the reaction", "here": "Br* + H* → HBr(g), at two neighbouring top atoms (Ge–Br and Ge–H)"}, {"series": "recombinative desorption, as the crystal changes (reaction: Br* + H* → HBr(g); face: (111); cover of the other sites: H; site: two neighbouring top atoms)", "what_changes": "the crystal", "here": "Ge, at two neighbouring top atoms (Ge–Br and Ge–H)"}, {"series": "recombinative desorption, as the face changes (reaction: Br* + H* → HBr(g); crystal: Ge; cover of the other sites: H)", "what_changes": "the face", "here": "(111), at two neighbouring top atoms (Ge–Br and Ge–H)"}, {"series": "recombinative desorption, as the site's atoms change (reaction: Br* + H* → HBr(g); crystal: Ge; face: (111); cover of the other sites: H; site: two neighbouring top atoms)", "what_changes": "the site's atoms", "here": "at two neighbouring top atoms (Ge–Br and Ge–H)"}], "method": {"slab": "The slab has 8 atomic layers, and was built at the bulk's r²SCAN+rVV10 lattice constants. Its lowest two layers are held, as is the underside's ending of H. The top's reconstruction and cover were chosen, and weren't tested against others. For this record DFT relaxed all but the 27 held atoms of the slab's 90 (Ge₇₂H₁₇Br), in a periodic cell of 12.00 by 12.00 Å at 120° (1.25 nm²) that is 27.5 Å high.", "dft": "Plane-wave PAW DFT in our DFT code, with a cutoff of 510 eV (around which the plane waves fade out), a 2×2 mesh of k-points shifted from Γ by 0.5 and 0.5 of a step, Gaussian smearing of 0.02 eV and a dipole correction. Each gas is one molecule in a box, at the same cutoff. Structures were converged on r²SCAN+rVV10's own forces, to 0.03 eV/Å unless a doubt says otherwise, by our optimiser, in which a learned potential only chooses the next point. Each energy is then a single point with a search for lower electronic states, magnetic ones included. The values in HSE06-D3(BJ), rev-vdW-DF2 and RPBE are such single points on r²SCAN+rVV10's structures, and not those methods' own minima or saddles. RPBE has no dispersion term, so can put a state that dispersion binds, as it does a large adsorbed molecule, far too high.", "search": "Paths were searched with the potential PET-MAD (PET-MAD-S 1.6, learned from r²SCAN without spin), with D3(BJ) added. From 1 choice of reacting atoms it relaxed 95 poses with the bonds half made, tried to climb from 2 of them to saddles, and drove the bonds from 10 other starts, and found 11 paths, repeats included. One of the lowest paths was then tried in DFT. A lower path, or another reaction altogether, may exist.", "zero_point_terms": "They are harmonic, from the vibrations of 9 atoms at and around the reacting bonds, with all the others held. Each is for r²SCAN+rVV10's own states, and needn't suit a method whose value is between others."}, "known_errors": ["This sort of step missed our check against measurements. Against 6 measured barriers to the desorption of H₂ from Si, Ge and diamond, and of HCl and HBr from Ge, with zero-point terms added and the lowest of our mechanisms for each, r²SCAN+rVV10 was off by 0.33 eV on average (15% of their mean size), and too high in 4. On the same structures the error was 0.34 eV (15%) in HSE06-D3(BJ), 0.43 eV (19%) in rev-vdW-DF2, 0.49 eV (21%) in RPBE. Of 8 differences over 0.3 eV between those cases, r²SCAN+rVV10 had the right sign in 8, and was off by 0.63 eV (39%) on average. Most of the references rest on desorption peaks with an assumed prefactor, and are uncertain by about 15%. The largest misses, on diamond, are each for one mechanism. ", "In 94 random steps of this kind, a second search with two to four times the tries found a path more than 0.1 eV lower, or one with no barrier, in 6, where barriers averaged 1.0 eV. Six slower ones hadn't ended, and neither search can find a mechanism that wasn't among its routes.", "On our structures, mostly of non-metals, VASP's single points repeated 133 of r²SCAN+rVV10's barriers to 0.008 eV on average (1% of their mean size), and 159 reaction energies to 0.012 eV (1%). A finer k-mesh moved such values by under 0.01 eV on average (under 1%), and by 0.17 eV at most.", "Energies are electronic ones, extrapolated to no smearing, with no zero-point, thermal or entropy terms and no spin–orbit coupling. They hold for this slab and coverage, and the slab's size wasn't varied for this case."], "reacting_bonds": {"site_and_mechanism": "the two groups join and leave", "bonds_to_form": ["Br90–H89"], "bonds_to_break": ["Ge1–H89"], "bonds_free_to_break_or_stay": ["Ge5–Br90"]}, "outcome": "No saddle was found. The atoms were dragged into the product's bonding, and fell out of it when they were let go. So as far as it was followed, the step needs only the rise to the products apart. The rest of the way to the gas wasn't calculated.", "values": [{"quantity": "rise with no saddle", "definition": "The energy of the products apart less that of the surface before the step. r²SCAN+rVV10 found no saddle on the way. The other methods didn't test for one.", "eV": {"r²SCAN+rVV10": 2.59, "HSE06-D3(BJ)": 2.65, "rev-vdW-DF2": 2.13, "RPBE": 1.8}, "agreement": "The slab's 3 methods with dispersion span 0.52 eV, or 20% of r²SCAN+rVV10's value.", "zero_point_term_to_add_eV": {"r²SCAN+rVV10": -0.07}}, {"quantity": "reaction energy", "definition": "The energy of the products apart less that of the surface before the step. It's negative where the step releases energy. The surface after is the lowest of 3 relaxed forms.", "eV": {"r²SCAN+rVV10": 2.59, "HSE06-D3(BJ)": 2.65, "rev-vdW-DF2": 2.13, "RPBE": 1.8}, "agreement": "The slab's 3 methods with dispersion agree on the sign, and span 0.52 eV, or 20% of r²SCAN+rVV10's value. RPBE, without dispersion, has the same sign as r²SCAN+rVV10.", "zero_point_term_to_add_eV": {"r²SCAN+rVV10": -0.07}}], "states": {"about": "All of these are r²SCAN+rVV10's, unless a key names another method. An atom's number is its place in the cell, and a bonded neighbour is any atom within about 1.3 times the sum of the covalent radii, which at a saddle can be a mere contact. Energies count from the surface before the step, with any arriving gas far away. Stiff vibrations are the harmonic ones above 1300 cm⁻¹, of the atoms around the reacting bonds alone. Bader's charges are left out where their basins were doubtful, and on a slab with covalent bonds between like atoms, where their signs can mislead. Löwdin's are on another scale, and are too positive by the electrons that their orbitals miss, as their mean shows. A slab's gap and edges are those of the whole thin slab at its k-points, surface states and underside included, so they aren't the material's own. Those points omit Γ, so they can overstate even the slab's gap, and serve only to compare states. Where a molecule has no bound empty level, its LUMO is a state of its box. The dipole is the whole cell's, and is positive where its positive end is on top.", "in_order": [{"state": "the surface before the step", "is": "a minimum", "energy_eV": 0.0, "lengths_Å": {"Br90–H89": 4.07, "Ge1–H89": 1.54, "Ge5–Br90": 2.36}, "stiff_vibrations_per_cm": [2051], "bonded_neighbours_Å": {"Ge1": "H89 1.54, Ge14 2.44, Ge10 2.44, Ge13 2.44", "Ge5": "Br90 2.36, Ge18 2.44, Ge14 2.44, Ge17 2.44", "H89": "Ge1 1.54", "Br90": "Ge5 2.36"}, "loewdin_charges_e": {"Ge1": 0.1, "Ge5": 0.24, "H89": -0.01, "Br90": -0.23, "mean of all atoms": 0.03}, "gap_eV": {"r²SCAN+rVV10": 1.31, "HSE06-D3(BJ)": 1.65}, "band_edges_from_the_vacuum_eV": {"r²SCAN+rVV10": {"highest_filled": -4.91, "lowest_empty": -3.6}, "HSE06-D3(BJ)": {"highest_filled": -5.08, "lowest_empty": -3.44}}, "dipole_e_Å": -0.2}, {"state": "the path's start", "is": "a minimum", "energy_eV": 0.0, "lengths_Å": {"Br90–H89": 4.06, "Ge1–H89": 1.54, "Ge5–Br90": 2.36}}, {"state": "the path's end", "is": "no minimum, but the point to which the atoms were dragged", "energy_eV": 2.35, "lengths_Å": {"Br90–H89": 1.43, "Ge1–H89": 3.32, "Ge5–Br90": 4.17}}, {"state": "the surface after the step", "is": "a minimum", "bonded_neighbours_Å": {"Ge1": "Ge13 2.50, Ge14 2.50, Ge10 2.50", "Ge5": "Ge14 2.41, Ge18 2.42, Ge17 2.42"}, "loewdin_charges_e": {"Ge1": -0.11, "Ge5": 0.2, "mean of all atoms": 0.03}, "gap_eV": {"r²SCAN+rVV10": 0.34, "HSE06-D3(BJ)": 0.66}, "band_edges_from_the_vacuum_eV": {"r²SCAN+rVV10": {"highest_filled": -4.75, "lowest_empty": -4.41}, "HSE06-D3(BJ)": {"highest_filled": -4.88, "lowest_empty": -4.23}}, "dipole_e_Å": -0.11}, {"state": "the leaving gas", "is": "a molecule of HBr", "lengths_Å": {"Br90–H89": 1.42}, "stiff_vibrations_per_cm": [2637], "bonded_neighbours_Å": {"H89": "Br90 1.42", "Br90": "H89 1.42"}, "loewdin_charges_e": {"H89": 0.22, "Br90": -0.14, "mean of all atoms": 0.04}, "homo_lumo_gap_eV": {"r²SCAN+rVV10": 6.8, "HSE06-D3(BJ)": 7.32}}]}, "structures": {"about": "Positions in Å of the reacting groups and the atoms that hold them, with the vacuum along +z. The slab is periodic in its plane, so two bonded atoms may be printed a cell apart. The minima and saddles are r²SCAN+rVV10's.", "the path's start": "Ge1 0.01 2.30 18.11; Ge5 2.01 5.77 18.02; Ge10 0.01 0.00 17.32; Ge13 -1.99 3.46 17.32; Ge14 2.01 3.43 17.31; Ge17 -0.01 6.94 17.31; Ge18 4.03 6.93 17.31; H89 0.02 2.30 19.65; Br90 2.02 5.76 20.38", "the surface after the step": "Ge1 -0.02 2.27 18.64; Ge5 2.02 5.70 17.68; Ge10 0.01 0.11 17.37; Ge13 -1.87 3.36 17.37; Ge14 1.88 3.31 17.40; Ge17 -0.03 6.93 17.31; Ge18 4.06 6.94 17.30"}, "run_times": ["relaxations with the learned potential PET-MAD and D3(BJ) (90 atoms): 17 s on 8 vCPUs (AMD EPYC).", "search for the step's paths with the learned potential PET-MAD and D3(BJ) (90 atoms): 1,313 s on 16 vCPUs (AMD EPYC).", "r²SCAN+rVV10 relaxation in our DFT code, with the learned potential PET-MAD choosing the steps, 6 runs (88 to 90 atoms): 105 to 251 s each on 16 vCPUs (AMD EPYC, Intel Xeon, Intel Xeon 6975P-C).", "r²SCAN+rVV10 single point in our DFT code, with a search for lower electronic states, 8 runs (88 to 90 atoms): 180 to 617 s each on 16 vCPUs (AMD EPYC, Intel Xeon).", "r²SCAN+rVV10 search for saddles and their ends in our DFT code, with the learned potential PET-MAD choosing the steps (90 atoms): 9,342 s on 16 vCPUs (Intel Xeon).", "r²SCAN+rVV10 relaxation of a molecule in our DFT code, with the learned potential PET-MAD choosing the steps (2 atoms): 29 s on 8 vCPUs (Intel Xeon).", "r²SCAN+rVV10 single point of a molecule in our DFT code, with a search for lower electronic states (2 atoms): 23 s on 8 vCPUs (Intel Xeon).", "rev-vdW-DF2 single point of a molecule in our DFT code, with a search for lower electronic states (2 atoms): 34 s on 8 vCPUs (Intel Xeon).", "RPBE single point of a molecule in our DFT code, with a search for lower electronic states (2 atoms): 17 s on 8 vCPUs (Intel Xeon).", "HSE06-D3(BJ) single point of a molecule in our DFT code, with a search for lower electronic states (2 atoms): 42 s on 8 vCPUs (Intel Xeon).", "rev-vdW-DF2 single point in our DFT code, with a search for lower electronic states, 2 runs (88 to 90 atoms): 119 to 182 s each on 16 vCPUs (Intel Xeon).", "RPBE single point in our DFT code, with a search for lower electronic states, 2 runs (88 to 90 atoms): 138 to 164 s each on 16 vCPUs (AMD EPYC, Intel Xeon).", "HSE06-D3(BJ) single point in our DFT code, with a search for lower electronic states, 2 runs (88 to 90 atoms): 28 to 35 s each on one H100.", "r²SCAN+rVV10 force constants by finite differences in our DFT code, 2 runs (88 to 90 atoms): 1,024 to 2,222 s each on 16 vCPUs (Intel Xeon).", "r²SCAN+rVV10 force constants by finite differences in our DFT code (2 atoms): 68 s on 8 vCPUs (Intel Xeon)."]}